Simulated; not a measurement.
{"series": "Guests making the same hops into vacancies of amorphous W₃₉Si₂₃N₃₈, in which only the guest changes", "guest": "Au", "host": "amorphous W₃₉Si₂₃N₃₈", "what": "One Au atom on a site of W, hopping into a vacancy of that site's element beside it. A real glass needn't diffuse by vacancies, which can close up, above all when it's warm.", "method": "Plane-wave PAW DFT in our DFT code, in neutral cells at the host's own lattice, with a Gaussian smearing of 0.1 eV and no vibrational terms. r²SCAN relaxed the atoms to about 0.025 eV/Å, and ran climbing-image elastic bands to 0.06, at the one k-point (¼, ¼, ¼) and without the program's default test that a top has only one unstable direction. Its energies are single points with a search for lower electronic states, on a shifted 2×2×2 mesh, with a smooth cutoff centred on 510 eV, and are extrapolated to no smearing. PBEsol and RPBE have the same structures, scaled to the host's volume in that functional, with no relaxation or search of their own, so a very low barrier can come out negative. They start from r²SCAN's state, or for a foreign guest from V to Ni afresh, with a moment on it.", "search": "The learned potential PET-MAD-S 1.6 tried 24 random vacancies, each with up to three of its nearest like atoms. 21 stayed open at both ends of a hop with a barrier, and each took its easiest such hop. r²SCAN ran 12 of them for the host's own atom, and these are among those that it confirmed. So they aren't a fair sample of all its sites, and probably favour that atom over a guest. A guest starts from that atom's band. The potential also relaxed three bowed paths for it, and r²SCAN ran the lowest that went another way, if that was about as low. Other neighbours' hops, and the vacancy's way back round the guest, weren't tried.", "definitions": "The substitution energy is that of exchanging a host atom for the guest, with both elements as reservoirs. It and the binding count from any lower state to which the host relaxed once its atom was put back (host_settled_by_eV). A vacancy's formation energy is against its own element too. The binding is positive where the guest makes the vacancy cheaper to form. The barrier is the path's top over its start. The activation over the host's own atom is the guest's barrier, less that atom's on the same hop and less the binding. An element's reference is its crystal, relaxed in each functional: face-centred cubic Au; body-centred cubic W. A rate is (kT/h) exp(−barrier/kT), with that prefactor assumed, for a guest that is already at the start. It ignores the hop back, and so is no rate of diffusion. Neighbours lie within 0.45 Å of the sum of the two covalent radii. Charges and volumes are Bader's, and are null where the program warned of unstable basins at or beside the guest, and for Be, whose charges proved erratic. Moments are Hirshfeld's, and in a host that is otherwise no magnet a small one on the cell alone may be an artefact. atoms_near lists those within 3.6 Å of the guest, by their x, y and z from it in Å. band is at the one k-point, and gives each image's distance of the guest from its start in Å, and its energy in eV. Of the other bands, an unfinished one was usually stopped as too high, so its top is no saddle, and one to no well ends under 0.05 eV below its top. band's_warnings are the program's own codes. estimated_change_at_a_relaxed_volume_eV comes from the pressures and the bulk modulus, and isn't included in any value.", "lab_check": "This sort of host hasn't been checked. In metallic glasses, changes between guests in the main method's mean activation over the host's own atom missed those in measured activation energies of diffusion by 105% of their size.", "known_errors": "Sites differ, and one guest's barriers in one host scatter by a median 60% of their mean. A missed path leaves a barrier too high. Twice as many bowed paths from another seed moved 48 barriers by a mean of 0.000 eV (0.0% of their mean size). Going from the one k-point to the mesh moved 1309 barriers of voids and vacancies by a mean of 0.05 eV (5% of their mean size), and a 3×3×3 mesh then moved 16 voids' barriers by a mean of 0.02 eV (1% of their mean size). VASP's r²SCAN, on the same structures, differed from 23 barriers by a mean of 0.005 eV (0.5% of their mean size). The test of a top's order left 13 voids' barriers unchanged, 12 of them in metallic glasses. Three more, in trial cells of nitrides, gave no comparison, as the repeat found a lower start. No larger cell was tried.", "the_host": {"cells": "3 periodic cells with no surface, chosen from four or five for a low energy and no strong Bragg peak, though so small a cell can be partly ordered or demixed. Learned potentials quenched them from the melt (NEP89, under 1 GPa, at about 7 and 30 K/ps), with springs to keep hot anions from pairing. The learned PET-MAD-S 1.6 annealed each briefly and kept whichever of 330 or more local disturbances, swaps of unlike atoms among them, lowered it, and r²SCAN relaxed it to about zero stress. Such a glass can still settle further, and a deposited film can be more porous, less pure or crystalline.", "atoms_in_a_cell": {"N": 43, "Si": 26, "W": 43}, "in_r²SCAN_without_spin": {"density_g_cm3": 10.99, "one_cell's_rough_bulk_modulus_GPa": 190, "states_at_the_Fermi_level_per_eV_and_atom": 0.27, "mean_Bader_charges_e": {"N": -1.89, "Si": 1.61, "W": 0.91}}}, "over_the_hops": {"on_W_sites": {"substitution_energy_eV": {"count": 4, "mean": {"r²SCAN": 1.03, "PBEsol": 1.06, "RPBE": 0.94}, "r²SCAN's_range": [0.26, 1.84], "r²SCAN's_standard_error": 0.44, "methods'_agreement_beyond_0.05_eV": {"on_each_member's_sign": {"agree": 4, "disagree": 0}, "on_each_pair's_order": {"agree": 5, "disagree": 0, "too_close_to_tell": 1}}}, "binding_to_the_vacancy_eV": {"count": 1, "mean": {"r²SCAN": 1.37, "PBEsol": 1.25, "RPBE": 1.34}, "methods'_agreement_beyond_0.05_eV": {"on_each_member's_sign": {"agree": 1, "disagree": 0}}}, "barrier_eV": {"count": 3, "mean": {"r²SCAN": 1.52, "PBEsol": 1.44, "RPBE": 1.37}, "r²SCAN's_range": [0.67, 2.92], "r²SCAN's_standard_error": 0.7, "methods'_agreement_beyond_0.05_eV": {"on_each_member's_sign": {"agree": 3, "disagree": 0}, "on_each_pair's_order": {"agree": 3, "disagree": 0}}}, "activation_over_the_host's_own_atom_eV": {"count": 1, "mean": {"r²SCAN": -1.64, "PBEsol": -1.45, "RPBE": -1.53}, "methods'_agreement_beyond_0.05_eV": {"on_each_member's_sign": {"agree": 1, "disagree": 0}}}}}, "hops": [{"hop": 1, "cell": 1, "between_sites_of": "W", "no_binding": "The guest's places with and without the vacancy are 1.4 Å apart, so the difference between two sites might count as binding.", "barrier_eV": {"r²SCAN": 0.99, "PBEsol": 0.99, "RPBE": 0.89}, "end_over_start_eV": {"r²SCAN": 0.81, "PBEsol": 0.83, "RPBE": 0.75}, "substitution_energy_eV": {"r²SCAN": 0.28, "PBEsol": 0.35, "RPBE": 0.21}, "barrier_of_the_host's_own_atom_eV": {"r²SCAN": 1.34, "PBEsol": 1.42, "RPBE": 1.16}, "vacancy's_formation_energy_with_no_guest_eV": {"PBEsol": 0.91, "RPBE": 0.62}, "log10_of_the_hop's_rate_per_s": {"100 °C": {"r²SCAN": -0.4, "PBEsol": -0.5, "RPBE": 0.9, "spread": 1.4}, "400 °C": {"r²SCAN": 5.8, "PBEsol": 5.7, "RPBE": 6.5, "spread": 0.8}}, "in_r²SCAN": {"with_no_vacancy": {"distance_from_the_site_Å": 0.9, "neighbours": {"N": {"count": 1, "shortest_Å": 2.14, "mean_Å": 2.14}, "Si": {"count": 2, "shortest_Å": 2.48, "mean_Å": 2.59}, "W": {"count": 6, "shortest_Å": 2.83, "mean_Å": 2.98}}, "charge_e": -0.33, "volume_Å³": 19.2, "moment_μB": 0.0}, "at_the_start": {"neighbours": {"N": {"count": 1, "shortest_Å": 2.28, "mean_Å": 2.28}, "Si": {"count": 2, "shortest_Å": 2.45, "mean_Å": 2.55}, "W": {"count": 6, "shortest_Å": 2.79, "mean_Å": 2.97}}, "charge_e": -0.52, "volume_Å³": 21.3, "moment_μB": 0.0, "atoms_near": "N -2.12 0.76 0.40; Si 2.38 0.58 0.07; Si -0.66 0.65 -2.49; W 1.88 -1.16 1.70; W -2.45 -1.14 0.90; W 1.06 2.20 -1.58; N 0.69 -2.75 -1.07; W -0.19 -2.95 0.77; W -0.60 -1.27 2.77; N 0.86 0.25 2.98; W -1.95 2.41 -0.42; N -0.86 -0.97 -3.07; Si 0.15 3.51 0.28; N -3.01 -1.41 -1.18; N -2.10 1.61 -2.36"}, "at_the_top": {"neighbours": {"N": {"count": 2, "shortest_Å": 2.27, "mean_Å": 2.39}, "Si": {"count": 2, "shortest_Å": 2.35, "mean_Å": 2.5}, "W": {"count": 9, "shortest_Å": 2.77, "mean_Å": 3.15}}, "charge_e": -0.52, "volume_Å³": 20.2, "moment_μB": 0.0, "atoms_near": "N -2.22 -0.34 -0.34; Si 2.18 -0.51 -0.74; N 0.50 -0.85 2.32; Si -0.23 2.58 -0.53; W 0.78 1.24 -2.34; W -2.21 1.25 -1.30; W 1.60 -2.21 0.98; W 1.85 2.38 0.97; W -0.90 -2.37 2.08; W -2.97 0.29 1.47; W 0.42 1.01 3.15; W 2.74 0.01 1.92; N -1.69 0.83 2.81; W -1.24 2.70 1.63; W -2.70 -2.22 0.19; Si -0.93 -0.23 -3.42"}, "moving_most_across_the_top": "the guest", "at_the_end": {"neighbours": {"N": {"count": 2, "shortest_Å": 2.4, "mean_Å": 2.41}, "Si": {"count": 2, "shortest_Å": 2.39, "mean_Å": 2.43}, "W": {"count": 8, "shortest_Å": 2.8, "mean_Å": 2.99}}, "charge_e": -0.66, "volume_Å³": 19.1, "moment_μB": 0.0}, "jump_Å": 1.78, "neighbours_left_behind": 4, "other_atoms_that_moved_over_1_Å": [], "band": [[0.0, 0.0], [0.2, 0.04], [0.5, 0.27], [0.9, 0.76], [1.3, 0.96], [1.6, 0.87], [1.8, 0.8]], "moved_with_spin": false, "rise_in_the_cell's_pressure_from_start_to_top_GPa": 0.6, "estimated_change_at_a_relaxed_volume_eV": {"barrier": -0.02}}}, {"hop": 2, "cell": 1, "between_sites_of": "W", "no_barrier": "The guest hardly rests at its start, as its path rises by under 0.05 eV, on the band or in the single points.", "no_binding": "The pair falls from its start with hardly any barrier, so that is no resting place.", "substitution_energy_eV": {"r²SCAN": 0.26, "PBEsol": 0.37, "RPBE": 0.27}, "barrier_of_the_host's_own_atom_eV": {"r²SCAN": 1.41, "PBEsol": 1.29, "RPBE": 1.21}, "in_r²SCAN": {"with_no_vacancy": {"distance_from_the_site_Å": 0.5, "neighbours": {"N": {"count": 2, "shortest_Å": 2.21, "mean_Å": 2.22}, "Si": {"count": 1, "shortest_Å": 2.39, "mean_Å": 2.39}, "W": {"count": 4, "shortest_Å": 2.81, "mean_Å": 2.98}}, "charge_e": -0.24, "volume_Å³": 20.9, "moment_μB": 0.0}, "at_the_start": {"neighbours": {"N": {"count": 2, "shortest_Å": 2.07, "mean_Å": 2.25}, "Si": {"count": 1, "shortest_Å": 2.32, "mean_Å": 2.32}, "W": {"count": 4, "shortest_Å": 2.82, "mean_Å": 3.16}}, "charge_e": -0.3, "volume_Å³": 22.1, "moment_μB": 0.0, "atoms_near": "N 2.03 0.22 -0.36; Si -1.77 -0.48 1.41; N -1.55 1.43 -1.19; W 0.00 0.79 2.71; N -0.77 2.37 1.35; N 0.64 -2.92 -0.26; Si -1.19 2.85 -0.31; W -0.51 0.86 -2.97; N -1.80 -2.26 1.31; W 2.82 -1.09 -1.35; Si -1.03 -3.15 -0.13; W 0.53 -2.40 -2.28; N -1.63 -2.45 -1.65; Si 2.15 -2.78 0.73"}}}, {"hop": 3, "cell": 2, "between_sites_of": "W", "barrier_eV": {"r²SCAN": 0.67, "PBEsol": 0.56, "RPBE": 0.41}, "end_over_start_eV": {"r²SCAN": 0.21, "PBEsol": 0.01, "RPBE": 0.04}, "substitution_energy_eV": {"PBEsol": 1.7, "RPBE": 1.61}, "binding_to_the_vacancy_eV": {"r²SCAN": 1.37, "PBEsol": 1.25, "RPBE": 1.34}, "activation_over_the_host's_own_atom_eV": {"r²SCAN": -1.64, "PBEsol": -1.45, "RPBE": -1.53}, "barrier_of_the_host's_own_atom_eV": {"r²SCAN": 0.93, "PBEsol": 0.76, "RPBE": 0.6}, "vacancy's_formation_energy_with_no_guest_eV": {"r²SCAN": 1.03, "PBEsol": 1.45, "RPBE": 1.05}, "log10_of_the_hop's_rate_per_s": {"100 °C": {"r²SCAN": 3.9, "PBEsol": 5.3, "RPBE": 7.3, "spread": 3.4}, "400 °C": {"r²SCAN": 8.2, "PBEsol": 8.9, "RPBE": 10.0, "spread": 1.8}}, "in_r²SCAN": {"with_no_vacancy": {"distance_from_the_site_Å": 0.5, "neighbours": {"Si": {"count": 3, "shortest_Å": 2.42, "mean_Å": 2.53}, "W": {"count": 8, "shortest_Å": 2.74, "mean_Å": 3.04}}, "charge_e": -0.79, "volume_Å³": 19.2, "moment_μB": 0.0, "cell's_moment_μB": 0.5}, "at_the_start": {"neighbours": {"Si": {"count": 3, "shortest_Å": 2.46, "mean_Å": 2.51}, "W": {"count": 7, "shortest_Å": 2.92, "mean_Å": 3.1}}, "charge_e": -0.82, "volume_Å³": 21.2, "moment_μB": 0.0, "atoms_near": "Si 2.44 0.27 0.21; Si -2.50 0.06 -0.15; Si 0.89 -0.98 -2.20; N 1.03 0.84 2.33; W -1.44 -1.82 -1.78; W 0.48 2.52 1.45; W 0.86 -2.81 -0.28; N -0.13 2.15 -2.13; W 1.47 -1.14 2.49; W -1.31 0.64 -2.75; W -0.91 0.61 3.10; W -2.23 2.16 1.25; N 2.79 1.95 0.32; W -1.05 3.23 -0.92"}, "at_the_top": {"neighbours": {"Si": {"count": 1, "shortest_Å": 2.38, "mean_Å": 2.38}, "W": {"count": 5, "shortest_Å": 2.75, "mean_Å": 2.9}}, "charge_e": -0.67, "volume_Å³": 20.8, "moment_μB": 0.0}, "moving_most_across_the_top": "the guest", "at_the_end": {"neighbours": {"N": {"count": 1, "shortest_Å": 2.22, "mean_Å": 2.22}, "Si": {"count": 2, "shortest_Å": 2.52, "mean_Å": 2.55}, "W": {"count": 7, "shortest_Å": 2.73, "mean_Å": 2.98}}, "charge_e": -0.66, "volume_Å³": 20.3, "moment_μB": 0.0}, "jump_Å": 2.04, "neighbours_left_behind": 5, "other_atoms_that_moved_over_1_Å": [], "band": [[0.0, 0.0], [0.1, 0.25], [0.2, 0.18], [0.3, 0.12], [0.8, 0.44], [1.2, 0.66], [1.5, 0.51], [1.9, 0.28], [2.0, 0.2]], "moved_with_spin": false, "rise_in_the_cell's_pressure_from_start_to_top_GPa": 0.78, "estimated_change_at_a_relaxed_volume_eV": {"barrier": -0.02}}}, {"hop": 4, "cell": 3, "between_sites_of": "W", "no_binding": "Beside the vacancy the guest led to an arrangement that is lower for the host's own atom too, and that gain would count as binding.", "doubts": ["Some of these results are doubtful; see the notes after them."], "barrier_eV": {"r²SCAN": 2.92, "PBEsol": 2.77, "RPBE": 2.82}, "end_over_start_eV": {"r²SCAN": 2.87, "PBEsol": 2.82, "RPBE": 2.87}, "substitution_energy_eV": {"r²SCAN": 1.84, "PBEsol": 1.79, "RPBE": 1.67}, "barrier_of_the_host's_own_atom_eV": {"r²SCAN": 2.19, "PBEsol": 2.25, "RPBE": 2.16}, "log10_of_the_hop's_rate_per_s": {"100 °C": {"r²SCAN": -26.6, "PBEsol": -24.5, "RPBE": -25.2, "spread": 2.1}, "400 °C": {"r²SCAN": -8.7, "PBEsol": -7.6, "RPBE": -8.0, "spread": 1.1}}, "in_r²SCAN": {"with_no_vacancy": {"distance_from_the_site_Å": 0.3, "neighbours": {"N": {"count": 1, "shortest_Å": 2.22, "mean_Å": 2.22}, "Si": {"count": 2, "shortest_Å": 2.43, "mean_Å": 2.57}, "W": {"count": 6, "shortest_Å": 2.69, "mean_Å": 2.87}}, "charge_e": -0.74, "volume_Å³": 19.0, "moment_μB": 0.0}, "at_the_start": {"neighbours": {"N": {"count": 1, "shortest_Å": 2.25, "mean_Å": 2.25}, "Si": {"count": 2, "shortest_Å": 2.48, "mean_Å": 2.49}, "W": {"count": 6, "shortest_Å": 2.73, "mean_Å": 2.92}}, "charge_e": -0.8, "volume_Å³": 20.1, "moment_μB": 0.0, "atoms_near": "N -0.69 -0.23 2.13; Si 1.72 0.80 -1.60; Si 0.94 -2.31 -0.05; W -0.99 1.53 -2.03; W 2.69 0.30 0.75; W 0.75 0.74 2.73; W -2.50 -0.52 -1.53; W 0.33 -1.60 -2.52; W -0.93 2.85 0.69; Si -2.32 -0.70 1.97; N -3.08 -0.16 0.49; N 2.28 -1.94 1.13; N -0.58 -3.17 0.09; Si 1.56 2.88 0.11"}, "at_the_top": {"neighbours": {"N": {"count": 2, "shortest_Å": 2.11, "mean_Å": 2.19}, "Si": {"count": 3, "shortest_Å": 2.54, "mean_Å": 2.74}, "W": {"count": 4, "shortest_Å": 2.84, "mean_Å": 3.15}}, "charge_e": 0.23, "volume_Å³": 17.9, "moment_μB": 0.0, "atoms_near": "N -0.93 1.88 -0.18; N 0.70 -2.10 0.50; N -0.42 -0.19 2.48; Si 0.70 -0.27 -2.42; N 2.37 -0.03 -1.00; N -2.72 -0.37 -0.39; Si 0.02 -1.81 2.12; N -0.84 -1.13 -2.41; W 0.62 2.72 0.54; Si -2.54 1.32 -0.30; W 0.92 0.97 2.69; W 3.17 0.69 0.72; W 2.80 -1.96 -0.07"}, "moving_most_across_the_top": "N, 2.6 Å from the guest", "at_the_end": {"neighbours": {"N": {"count": 2, "shortest_Å": 2.09, "mean_Å": 2.16}, "Si": {"count": 3, "shortest_Å": 2.56, "mean_Å": 2.73}, "W": {"count": 4, "shortest_Å": 2.83, "mean_Å": 3.11}}, "charge_e": 0.23, "volume_Å³": 17.8, "moment_μB": 0.0}, "jump_Å": 3.01, "neighbours_left_behind": 6, "other_atoms_that_moved_over_1_Å": [], "band": [[0.0, 0.0], [0.4, 0.63], [0.4, 0.63], [0.0, 0.0], [0.1, 0.49], [0.6, 1.42], [1.5, 2.22], [2.2, 2.22], [2.6, 2.46], [2.9, 2.95], [3.0, 2.83]], "moved_with_spin": false, "rise_in_the_cell's_pressure_from_start_to_top_GPa": 0.0, "estimated_change_at_a_relaxed_volume_eV": {"barrier": 0.0}}, "notes_on_the_results": {"doubts": ["At the start, a host atom lies over 1 Å from its place in the hop of the host's own atom.", "At the end, a host atom lies over 1 Å from its place in the hop of the host's own atom."]}}], "run_times": ["r²SCAN relaxations and elastic bands in our DFT code, for a hop into a vacancy, 4 runs (111 atoms): 34 to 45 s each on one H200.", "searches for lower electronic states, and single points in r²SCAN, PBEsol and RPBE, in our DFT code, 6 runs (111 to 112 atoms): 32 to 93 s each on one H200.", "a search for paths on the learned potential PET-MAD-S 1.6, 4 runs (111 atoms): 441 to 726 s each on 4 vCPUs (AMD EPYC).", "r²SCAN relaxations and elastic bands in our DFT code, for a hop into a vacancy, 4 runs (111 atoms): 27 to 71 s each on one H100.", "searches for lower electronic states, and single points in r²SCAN, PBEsol and RPBE, in our DFT code, 10 runs (111 to 112 atoms): 30 to 96 s each on one H100.", "r²SCAN relaxations in our DFT code, of a guest on the host's site, 4 runs (112 atoms): 173 to 224 s each on 8 vCPUs (AMD EPYC 9755).", "r²SCAN relaxation of an element's crystal in our DFT code, 2 runs (1 atoms): 7 to 9 s each on 8 vCPUs (AMD EPYC).", "PBEsol relaxation of an element's crystal in our DFT code, 2 runs (1 atoms): 7 s each on 8 vCPUs (AMD EPYC).", "RPBE relaxation of an element's crystal in our DFT code, 2 runs (1 atoms): 7 to 8 s each on 8 vCPUs (AMD EPYC)."]}